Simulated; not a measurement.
{"formula": "KBaVS4", "space_group": "P2_1/m", "property": "relaxed structure and formation energy", "method": {"name": "r²SCAN+rVV10", "program": "dft"}, "notes": ["A learned potential took the relaxation's first steps, and DFT finished it. No distortion of lower symmetry was looked for, except any that an order of spins or orbitals brings, so the crystal may be unstable against one.", "The hull is built from a list of measured and predicted phases of these elements, in the same method. Most of those were relaxed by a learned potential and then loosely by DFT, which in a few left the potential's cell as it was.", "In our tests the cohesive energies of 22 transition metals missed by 0.4 eV per atom on average, and a compound carries its elements' errors in proportion.", "A label such as S1 counts that element's sites, in the structure's order.", "The formation energy is relative to bcc K, bcc Ba, bcc V and orthorhombic S₈.", "Our list of phases has no other structure of this formula, so none was compared.", "The gap in r²SCAN+rVV10 is typically 20 to 30% too narrow, by our tests."], "structure": {"cell": {"a": 6.746, "b": 6.68, "c": 8.927, "beta": 108.29}, "sites": [["K", "2e", 0.1874, 0.25, 0.4183], ["Ba", "2e", 0.2777, 0.25, 0.9626], ["V", "2e", 0.6862, 0.25, 0.7828], ["S", "2e", 0.8447, 0.25, 0.036], ["S", "2e", 0.9011, 0.25, 0.6508], ["S", "4f", 0.5147, 0.0037, 0.2723]], "relaxed_in": "r²SCAN+rVV10", "before_relaxation": {"source": "a calculated one from the Alexandria database", "space_group": "P2_1/m", "cell": {"a": 7.03, "b": 6.753, "c": 9.116, "beta": 105.8}, "sites": [["K", "2e", 0.2223, 0.25, 0.4388], ["Ba", "2e", 0.2675, 0.25, 0.9553], ["V", "2e", 0.7004, 0.25, 0.7943], ["S", "2e", 0.8523, 0.25, 0.0363], ["S", "2e", 0.9056, 0.25, 0.6566], ["S", "4f", 0.4933, 0.0029, 0.2536]]}}, "values": {"formation_energy_eV_per_atom": -1.616, "energy_above_hull_meV_per_atom": 0, "cohesive_energy_eV_per_atom": 4.53, "band_gap_eV": 1.75, "gap_is_direct": false, "least_direct_gap_eV": 1.81, "density_g_per_cm3": 3.09, "volume_Å3_per_atom": 27.28, "magnetic_order": "none", "dimensions_of_bonding": 3, "is_polar": false, "nearest_neighbours_Å": {"V–S": 2.13, "Ba–S": 3.12, "K–S": 3.25}, "neighbours": {"K": "8 S at 3.25 to 3.47 Å", "Ba": "9 S at 3.12 to 3.67 Å and 1 V at 3.60 Å", "V": "4 S (2 at 2.13, 1 at 2.14 and 1 at 2.18 Å) [VS₄ tetrahedron, angles 105 to 112°]", "S1": "1 V at 2.18 Å, 4 Ba (1 at 3.19, 2 at 3.44 and 1 at 3.67 Å) and 1 K at 3.47 Å", "S2": "1 V at 2.14 Å, 1 Ba at 3.12 Å and 3 K (1 at 3.25 and 2 at 3.41 Å)", "S3": "1 V at 2.13 Å, 2 Ba at 3.18 and 3.33 Å and 2 K at 3.32 and 3.33 Å"}, "shortest_distances_of_other_pairs_Å": {"K–V": 3.88}, "lowest_mixture_of_other_formulas": [{"formula": "K4BaV2S8", "space_group": "Ibam", "share_of_atoms": 0.536, "formation_energy_eV_per_atom": -1.504, "structure_is_from": "the Materials Project"}, {"formula": "Ba3V2S8", "space_group": "R-3m", "share_of_atoms": 0.464, "formation_energy_eV_per_atom": -1.718, "structure_is_from": "OQMD"}], "energy_above_that_mixture_meV_per_atom": -12}, "notes_on_the_results": {"notes": ["Through its 9 S, Ba shares faces with 2 Ba and 1 V, edges with 2 Ba and 3 V, and corners with 4 Ba. Through its 4 S, V shares a face with 1 Ba, and edges with 3 Ba. That count leaves out K.", "No moments survive from a start with parallel spins.", "The band gap is indirect, from a point near k = (0.37, 0, 0.2) to Γ. The least direct gap lies at a point near k = (0.22, 0, −0.04). Here k is in the reciprocal axes of the conventional cell."], "on_the_method": {"known_error": "On compounds with a large volume per atom in our tests, it missed measured formation enthalpies by 0.06 eV per atom and volumes by 1.7% on average. Its competing phases and elements may have used any of our builds. Put on one zero, their energies agreed within 0.13 meV per atom in nine of ten, but about one magnetic run in fifty ended in another state."}}, "run_times": {"relaxation_and_ground_state": ["The learned potential PET-OMat, first guess at the structure, which DFT may not use (14 atoms): 10 s on 4 vCPUs (AMD EPYC).", "r²SCAN+rVV10 single point (14 atoms, 24 k-points, spin-polarised): 11 s on 4 vCPUs (AMD EPYC).", "r²SCAN+rVV10 single point (14 atoms, 96 k-points): 9 s on 16 vCPUs (AMD EPYC).", "r²SCAN+rVV10 relaxation (14 atoms, 24 k-points, 6 steps): 13 s on 16 vCPUs (AMD EPYC).", "r²SCAN+rVV10 single point with band energies, 3 runs (14 atoms, 24 k-points): from 8 s (bands at 20 k-points) to 12 s (bands at 85 k-points) on 16 vCPUs (AMD EPYC), summing to 30 s.", "Together these used 15 vCPU-minutes."]}}